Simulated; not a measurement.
{"formula": "CoO2", "space_group": "Cm", "property": "electric field gradients and quadrupole couplings", "method": {"name": "r²SCAN+U+rVV10 (U = 2.3 eV on Co)", "program": "dft", "known_error": "In our tests on 74 crystals, none a known magnet or with a U, 83 quadrupole couplings lay typically 10% from the measured ones, but small ones can be far off, and in four salts with nearly degenerate d orbitals Fe's Mössbauer splittings were mostly 1.6 to 3 times too large."}, "notes": ["The gradients are for atoms at rest. Vzz is the tensor's principal value of largest size. A coupling is the size of eQVzz/h, for the isotope's tabulated quadrupole moment Q (Stone, IAEA, INDC(NDS)-0833, 2021). A site's number counts its element's sites in the structure's order.", "The gradients are those of the magnetic state, whose order, uneven filling of the orbitals or slight distortion can give a site a gradient or an asymmetry that the structure's symmetry forbids. Where it makes a site's atoms differ, the largest is given. An NQR line leaves out the hyperfine field of that order, which would split it.", "The remaining notes are on the crystal's structure and ground state.", "In our tests on oxides, the gap in r²SCAN with a U missed measured ones by 0.5 eV on average, and was about as often too wide as too narrow.", "r²SCAN+U+rVV10 can choose the wrong magnetic order, or give one to a crystal that really has none.", "With a U, an order of the d orbitals can distort a crystal far more than it really does."], "caution": "Some of these results are doubtful; see the notes after them.", "structure": {"cell": {"a": 4.896, "b": 2.781, "c": 34.802, "beta": 92.8}, "sites": [["Co", "2a", 0, 0, 0], ["Co", "2a", 0.0874, 0, 0.25], ["Co", "2a", 0.1741, 0, 0.5], ["Co", "2a", 0.261, 0, 0.75], ["Co", "2a", 0.3702, 0, 0.125], ["Co", "2a", 0.5436, 0, 0.625], ["Co", "2a", 0.6305, 0, 0.875], ["Co", "2a", 0.8046, 0, 0.375], ["O", "2a", 0.0468, 0, 0.1518], ["O", "2a", 0.128, 0, 0.3482], ["O", "2a", 0.2202, 0, 0.6518], ["O", "2a", 0.3071, 0, 0.9018], ["O", "2a", 0.342, 0, 0.0268], ["O", "2a", 0.4294, 0, 0.2768], ["O", "2a", 0.4812, 0, 0.4018], ["O", "2a", 0.5161, 0, 0.5268], ["O", "2a", 0.6029, 0, 0.7768], ["O", "2a", 0.658, 0, 0.9732], ["O", "2a", 0.6937, 0, 0.0982], ["O", "2a", 0.7455, 0, 0.2232], ["O", "2a", 0.8321, 0, 0.4732], ["O", "2a", 0.867, 0, 0.5982], ["O", "2a", 0.919, 0, 0.7232], ["O", "2a", 0.9538, 0, 0.8482]], "relaxed_in": "r²SCAN+U+rVV10 (U = 2.3 eV on Co)", "starting_structure": "a calculated one from the Materials Project"}, "values": {"sites": {"Co1": {"Vzz_1e21_V_per_m2": 12.3, "asymmetry": 0.84, "Vzz_axis": "along c", "isotope": "59Co", "quadrupole_coupling_size_MHz": 125, "highest_NQR_line_MHz": 24.8}, "Co2": {"Vzz_1e21_V_per_m2": 12.4, "asymmetry": 0.8, "Vzz_axis": "along c", "isotope": "59Co", "quadrupole_coupling_size_MHz": 126, "highest_NQR_line_MHz": 25.2}, "Co3": {"Vzz_1e21_V_per_m2": 12.3, "asymmetry": 0.84, "Vzz_axis": "along c", "isotope": "59Co", "quadrupole_coupling_size_MHz": 125, "highest_NQR_line_MHz": 24.8}, "Co4": {"Vzz_1e21_V_per_m2": 12.4, "asymmetry": 0.82, "Vzz_axis": "along c", "isotope": "59Co", "quadrupole_coupling_size_MHz": 126, "highest_NQR_line_MHz": 25.0}, "Co5": {"Vzz_1e21_V_per_m2": 12.4, "asymmetry": 0.82, "Vzz_axis": "at 58° to its shortest bond (to O)", "isotope": "59Co", "quadrupole_coupling_size_MHz": 126, "highest_NQR_line_MHz": 25.0}, "Co6": {"Vzz_1e21_V_per_m2": 12.4, "asymmetry": 0.82, "Vzz_axis": "at 58° to its shortest bond (to O)", "isotope": "59Co", "quadrupole_coupling_size_MHz": 126, "highest_NQR_line_MHz": 25.0}, "Co7": {"Vzz_1e21_V_per_m2": 12.4, "asymmetry": 0.8, "Vzz_axis": "at 58° to its shortest bond (to O)", "isotope": "59Co", "quadrupole_coupling_size_MHz": 126, "highest_NQR_line_MHz": 25.2}, "Co8": {"Vzz_1e21_V_per_m2": 12.4, "asymmetry": 0.82, "Vzz_axis": "at 58° to its shortest bond (to O)", "isotope": "59Co", "quadrupole_coupling_size_MHz": 126, "highest_NQR_line_MHz": 25.0}, "O1": {"Vzz_1e21_V_per_m2": -2.59, "asymmetry": 0.01, "isotope": "17O", "quadrupole_coupling_size_MHz": 1.6, "highest_NQR_line_MHz": 0.481}, "O2": {"Vzz_1e21_V_per_m2": -2.59, "asymmetry": 0.01, "isotope": "17O", "quadrupole_coupling_size_MHz": 1.6, "highest_NQR_line_MHz": 0.481}, "O3": {"Vzz_1e21_V_per_m2": -2.59, "asymmetry": 0.01, "isotope": "17O", "quadrupole_coupling_size_MHz": 1.6, "highest_NQR_line_MHz": 0.481}, "O4": {"Vzz_1e21_V_per_m2": -2.55, "asymmetry": 0.0, "isotope": "17O", "quadrupole_coupling_size_MHz": 1.58, "highest_NQR_line_MHz": 0.473}, "O5": {"Vzz_1e21_V_per_m2": -2.6, "asymmetry": 0.01, "isotope": "17O", "quadrupole_coupling_size_MHz": 1.61, "highest_NQR_line_MHz": 0.482}, "O6": {"Vzz_1e21_V_per_m2": -2.55, "asymmetry": 0.0, "isotope": "17O", "quadrupole_coupling_size_MHz": 1.58, "highest_NQR_line_MHz": 0.473}, "O7": {"Vzz_1e21_V_per_m2": -2.56, "asymmetry": 0.0, "isotope": "17O", "quadrupole_coupling_size_MHz": 1.59, "highest_NQR_line_MHz": 0.476}, "O8": {"Vzz_1e21_V_per_m2": -2.6, "asymmetry": 0.01, "isotope": "17O", "quadrupole_coupling_size_MHz": 1.61, "highest_NQR_line_MHz": 0.483}, "O9": {"Vzz_1e21_V_per_m2": -2.59, "asymmetry": 0.01, "isotope": "17O", "quadrupole_coupling_size_MHz": 1.6, "highest_NQR_line_MHz": 0.481}, "O10": {"Vzz_1e21_V_per_m2": -2.6, "asymmetry": 0.01, "isotope": "17O", "quadrupole_coupling_size_MHz": 1.61, "highest_NQR_line_MHz": 0.483}, "O11": {"Vzz_1e21_V_per_m2": -2.57, "asymmetry": 0.0, "isotope": "17O", "quadrupole_coupling_size_MHz": 1.59, "highest_NQR_line_MHz": 0.477}, "O12": {"Vzz_1e21_V_per_m2": -2.55, "asymmetry": 0.0, "isotope": "17O", "quadrupole_coupling_size_MHz": 1.58, "highest_NQR_line_MHz": 0.474}, "O13": {"Vzz_1e21_V_per_m2": -2.6, "asymmetry": 0.01, "isotope": "17O", "quadrupole_coupling_size_MHz": 1.61, "highest_NQR_line_MHz": 0.484}, "O14": {"Vzz_1e21_V_per_m2": -2.56, "asymmetry": 0.0, "isotope": "17O", "quadrupole_coupling_size_MHz": 1.59, "highest_NQR_line_MHz": 0.476}, "O15": {"Vzz_1e21_V_per_m2": -2.56, "asymmetry": 0.0, "isotope": "17O", "quadrupole_coupling_size_MHz": 1.59, "highest_NQR_line_MHz": 0.476}, "O16": {"Vzz_1e21_V_per_m2": -2.55, "asymmetry": 0.0, "isotope": "17O", "quadrupole_coupling_size_MHz": 1.58, "highest_NQR_line_MHz": 0.474}}}, "ground_state": {"method": "r²SCAN+U+rVV10", "program": "dft", "energy_above_hull_meV_per_atom": 200, "magnetic_order": "antiferromagnetic"}, "notes_on_the_results": {"notes": ["By Löwdin's projections, Co2's d orbitals hold 7.06 electrons, and dxy + dx²−y² − (dxz + dyz)/2 − dz² is +0.33, with z along the axis of Vzz; Co7's d orbitals hold 7.06 electrons, and dxy + dx²−y² − (dxz + dyz)/2 − dz² is +0.33, with z along the axis of Vzz; Co8's d orbitals hold 7.06 electrons, and dxy + dx²−y² − (dxz + dyz)/2 − dz² is +0.33, with z along the axis of Vzz. These counts move charge from anions to cations, so they compare only between sites with like neighbours, and to about 0.03 electron. A positive imbalance makes Vzz more positive, but uneven p orbitals, which aren't counted, often outweigh it.", "Where the asymmetry is near 1, Vzz's sign and axis say little.", "The remaining notes are on the crystal's structure and ground state.", "The crystal's structure is within 0.1 Å of space group R3m.", "The crystal's relaxation began in space group C2 with 24 atoms in the primitive cell, and didn't keep that symmetry.", "Another structure of this formula, one from our own calculations in space group Pnnm, lies 85 meV per atom below the crystal.", "Another structure of this formula, in space group C2/m, lies 52 meV per atom below the crystal.", "The electrons with a U may settle in several states, and this is the lowest that a search found in this cell."]}, "run_times": {"this_property": ["r²SCAN+U+rVV10 single point with electric field gradients (48 atoms, 98 k-points, spin-polarised): 6.5 min on 16 vCPUs (Intel Xeon).", "r²SCAN+U+rVV10 single point (48 atoms, 98 k-points, spin-polarised): 5.5 min on 16 vCPUs (Intel Xeon).", "Together these used 3.2 vCPU-hours."]}}